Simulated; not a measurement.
{"formula": "Sr3In(BO3)3", "space_group": "R-3", "property": "surface energy and band edges", "of": {"face": "(3 1 -4 2)", "termination": "SrO (out of Sr3B3O5), with O at 0.18 Å, O at 0.99 Å, Sr2B3O4 (out of Sr3B3O5) at 1.43 Å and 2 O at 1.66 Å beneath it as cut"}, "method": {"name": "r²SCAN on a slab, with HSE06 for the band edges that are marked so", "program": "dft", "known_error": "In our tests on ten faces, ionisation energies were on average 0.4 eV off in HSE06 and 0.8 in r²SCAN, and up to 1.1 and 1.7 too low (MgO), and seven faces' affinities 0.3 and 0.4 eV off on average, and up to 0.9 and 1.2; the surface energy is untested."}, "notes": ["The band edges are the crystal's own, and leave out the face's states in the gap.", "The cut isn't flat, but goes round some atoms.", "The cut breaks 21.3 Sr–O (2.49 to 2.83 Å) and 3.8 In–O (2.14 to 2.19 Å) bonds per nm², for the two new faces together.", "The slab is bare and stoichiometric. A learned potential (PET-OMat) chose its cut and starting positions, from which r²SCAN relaxed it, with its middle held. A reconstruction may have been missed.", "The remaining notes are on the crystal's structure and ground state.", "The gap in r²SCAN is typically 20 to 30% too narrow, by our tests."], "structure": {"cell": {"a": 12.188, "c": 9.195}, "sites": [["Sr", "18f", 0.0398, 0.4696, 0.3071], ["In", "3a", 0, 0, 0], ["In", "3b", 0, 0, 0.5], ["B", "18f", 0.0566, 0.1944, 0.2348], ["O", "18f", 0.0055, 0.2634, 0.1825], ["O", "18f", 0.0327, 0.8768, 0.1457], ["O", "18f", 0.0518, 0.1711, 0.383]], "relaxed_in": "r²SCAN", "starting_structure": "a calculated one from the Materials Cloud three-dimensional crystals database, as copied in the data set Massive Atomic Diversity", "slab": {"atoms": 256, "thickness_A": 19.8, "surface_cell": {"a": 7.68, "b": 20.81, "gamma": 89.1}}}, "values": {"surface_energy_J_per_m2": 1.17, "ionisation_energy_eV": 5.95, "electron_affinity_eV": 1.44, "ionisation_energy_hse06_eV": 6.77, "electron_affinity_hse06_eV": 1.14, "gap_at_face_eV": 2.44, "filled_surface_states_above_valence_top_eV": 1.09, "empty_surface_states_below_conduction_bottom_eV": 0.98, "tensile_surface_stress_averaged_over_directions_N_per_m": 0.1, "outer_atoms_move_out_from_slab_middle_A": {"O": 0.0, "Sr": -0.21}}, "ground_state": {"method": "r²SCAN", "program": "dft", "energy_above_hull_meV_per_atom": 0, "magnetic_order": "none"}, "run_times": {"this_property": ["The learned potential PET-OMat, first guess at the structure, which DFT may not use (32 atoms): 13 s on 4 vCPUs (AMD EPYC).", "The learned potential PET-OMat, screening and relaxations of candidate slabs, 6 runs: from 11 s (at most 128 atoms) to 19 min (at most 128 atoms, 12 faces) on 16 vCPUs (AMD EPYC), summing to 40 min.", "r²SCAN relaxation in a fixed cell, 6 runs (cell with vacuum): from 34 s (64 atoms, 6 k-points, 6 steps) to 3.1 min (256 atoms, 3 k-points, 6 steps) on 16 vCPUs (AMD EPYC), summing to 10 min.", "r²SCAN single point, 12 runs: from 11 s (32 atoms, 128 k-points) to 11 min (160 atoms, 36 k-points, cell with vacuum) on 16 vCPUs (AMD EPYC), summing to 26 min.", "r²SCAN single point, 3 runs (32 atoms): from 18 s (30 k-points) to 21 s (36 k-points) on 4 vCPUs (AMD EPYC), summing to 57 s.", "r²SCAN single point with band energies, 3 runs (cell with vacuum): from 64 s (96 atoms, 9 k-points, bands at 17 k-points) to 6.2 min (160 atoms, 16 k-points, bands at 14 k-points) on 16 vCPUs (AMD EPYC), summing to 13 min.", "r²SCAN single point with band energies (32 atoms, 3×3×3 k-mesh, bands at 1 k-point): 13 s on 4 vCPUs (AMD EPYC).", "HSE06 single point with band energies (32 atoms, 3×3×3 k-mesh, bands at 3 k-points): 42 s on 16 vCPUs (AMD EPYC).", "HSE06 single point, 2 runs (cell with vacuum): 70 s (64 atoms, 4 k-points) and 3.9 min (160 atoms, 2 k-points) on 16 vCPUs (AMD EPYC).", "Together these used 25 vCPU-hours.", "These runs were for 3 cuts of its faces together."]}}